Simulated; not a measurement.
{"formula": "LiTaO3", "space_group": "R3c", "property": "point defect", "of": {"defect": "interstitial P"}, "method": {"name": "DD-RSH-CAM supercell at one k-point, with the atoms relaxed from where r²SCAN left them after a search in PBEsol, and corrected for its size, with r²SCAN's changes of energy in a larger supercell of 190 atoms", "program": "VASP 6.6.1, with our DFT code for the band gap and the permittivities, and pydefect 0.10.1 for the correction", "known_error": "This sort of defect wasn't checked systematically, but donors' levels deeper than 0.1 eV were 0.4 eV from measured ones on average, and anion vacancies' 0.2 eV; those tests had no larger supercell and no relaxation in the hybrid. This method failed a later check on impurities of many sorts, though it would have passed without the cases in Ge. It missed 6 of 24 measured levels, and we allowed at most a fifth. With each missed one put at a band edge, it was off by 19% of the gap on average, and a guess of mid-gap by 28%. That leaves out 82 more, which it hadn't settled or hadn't been run for. Of the 17 in hosts other than Ge it missed 3, and was off by 14%, against that guess's 25%."}, "notes": ["Charges from +5 to −3 were calculated, in a supercell of 80 atoms whose images lie 10.3 Å apart. There, at one mean-value k-point, away from Γ, VASP relaxed 42 defect structures with PBEsol, and then, with r²SCAN, the best at each charge that the defect held. A relaxation stops, often at its first step in the second functional, once it is predicted to gain under 4 meV more in the first or 8 meV in the second, and that gain is counted. One that runs out of steps may have up to 50 meV left. The size correction (after Kumagai and Oba) uses a static permittivity of 33 to 39 by axis.", "Each charge's spin was chosen at a k-point that splits degenerate levels, and in PBEsol unless another came close there, so a higher one may be the true one. Only its likeliest places were calculated, so a lower one may have been missed. Only the nearest neighbours are listed, so longer bonds may be left out.", "The remaining notes are on the crystal's structure and ground state.", "In a wide-gap oxide of Ti, V, Nb, Ta, Mo or W, the gap in r²SCAN is typically 0 to 15% below the measured edge of absorption, by our tests.", "With spin–orbit coupling a gap in r²SCAN is usually too narrow, so it needn't be nearer the real one than the gap without."], "caution": "Some of these results are doubtful; see the notes after them.", "values": {"host_band_gap_eV": 6.68, "stable_charges": [5, 3, -3], "transition_levels": [{"charges": "+5/+3", "above_valence_band_eV": 3.69, "below_conduction_band_eV": 2.99}, {"charges": "+3/-3", "above_valence_band_eV": 5.52, "below_conduction_band_eV": 1.16}]}, "structure": {"cell": {"a": 5.136, "c": 13.8}, "sites": [["Li", "6a", 0, 0, 0], ["Ta", "6a", 0, 0, 0.2168], ["O", "18b", 0.0471, 0.3437, 0.2856]], "relaxed_in": "r²SCAN", "starting_structure": "a measured one from the Crystallography Open Database"}, "ground_state": {"method": "r²SCAN", "program": "our DFT code", "energy_above_hull_meV_per_atom": 0, "magnetic_order": "none"}, "notes_on_the_results": {"notes": ["VASP then relaxed the perfect cell and ten of the defect's structures in DD-RSH-CAM, on the same lattice. The perfect cell's atoms moved by up to 0.04 Å, which gained 0.32 eV, and the defect's structures were given the same moves beforehand. The valence-band top is the perfect cell's highest level, moved by r²SCAN's step from its k-point to the true top. The gap of 6.68 eV is DD-RSH-CAM's by our DFT code on r²SCAN's structure, plus the 0.10 eV by which relaxing widened it at the cell's k-point. These values leave out spin–orbit coupling, which narrows the ground state's gap by 0.13 eV. DD-RSH-CAM's share of exact exchange falls from 100% at short range to 22% at long range, which is the inverse of the crystal's electronic permittivity, and is half way between at 0.3 Å. Where a band edge is made of d levels whose shell isn't full, DD-RSH-CAM's gap can be far too wide: by 1 to 3 eV in the monoxides from MnO to NiO (Liu et al., 2020, J. Phys.: Condens. Matter 32, 015502). In our tests it is 0.7 eV too wide in TiO₂, whose shell is empty, and in LiCoO₂, whose cobalt has no moment, it is 6.5 eV where HSE06 gives 4.2.", "With r²SCAN, VASP also relaxed the states that are stable or nearly so in a larger supercell, of 190 atoms whose images lie 13.7 Å apart, and corrected them likewise. That changed their energies by +0.35 eV at +5, −0.13 eV at +4, −0.12 eV at +3, 0.00 eV at +2, −0.13 eV at +1, −0.15 eV at 0, −0.19 eV at −1, −0.14 eV at −2 and −0.06 eV at −3. DD-RSH-CAM wasn't run in that cell, and its energies at those charges are given the same changes. A still larger cell might move a level by up to as much again, either way.", "As the Fermi level rises through the gap, the defect's charge goes from +5 to +3, then −3. (+5/+3) lies 3.69 eV above the valence-band top and 2.99 eV below the conduction-band bottom. It takes more than one electron at once (negative U), and there the charge +4 lies 0.77 eV higher. (+3/−3) lies 5.52 eV above the valence-band top and 1.16 eV below the conduction-band bottom. It takes more than one electron at once (negative U), and there the charge +2 lies 0.35 eV higher, +1 lies 1.35 eV higher, 0 lies 1.34 eV higher, −1 lies 0.37 eV higher and −2 lies 0.83 eV higher.", "Counting from the valence-band top, the study from r²SCAN's energies, in HSE06's gap of 5.4 eV, has (+5/+3) at 2.73 eV; (+3/−3) unsettled at 4.61 eV. That puts (+5/+3) 2.65 eV below HSE06's conduction-band bottom.", "At a charge of −3, it has 2 Li at 2.25 to 2.47 Å, 4 Ta at 2.41 to 2.64 Å and 4 O at 2.51 to 2.73 Å, and one O atom has moved 1.3 Å away from it. At a charge of +3, it has 3 O at 1.55 Å, and one Ta atom has moved 1.6 Å away from it. At a charge of +5, it has 6 O at 1.71 Å.", "At a charge of −1 it can rearrange, but the best such structure that was found misses being stable by 0.37 eV where it comes nearest: it has 1 O at 1.71 Å, and one Li atom has moved 1.2 Å away from it.", "The defect's own relaxation in DD-RSH-CAM gained 0.15 eV at +5, 0.10 eV at +4, 0.08 eV at +3, 0.09 eV at +2, 0.13 eV at +1, 0.12 eV at 0, 0.22 eV at −1, 0.11 eV at −2 and 0.08 eV at −3.", "The following capture's numbers are only for information, and aren't settled, since one of its two states isn't counted as stable. At a charge of +2 the defect can capture a hole from the valence-band top, which frees 5.87 eV. The atoms then move, by 1.6 amu^½ Å in mass-weighted distance, and give 0.73 eV to phonons, so the emission peaks at 5.15 eV. Of that relaxation, 0.29 eV is the correction for the cell's size, mostly for the ions' polarisation beyond it. The motion and its forces are only those within the cell. By the forces that set off that motion, the phonons' mean energy is 89 meV, and so the Huang–Rhys factor is 8.2. That makes the band 0.60 eV wide at half its height in the cold, and 0.62 eV at 300 K. The two states' parabolas cross 9.1 eV up, which is the classical barrier to capture without light. Any error in DD-RSH-CAM's gap passes into these energies. This capture is at the level (+3/+2), 5.87 eV above the valence-band top and 0.81 eV below the conduction-band bottom. That isn't among the levels above, since the state at a charge of +2 misses being stable by 0.35 eV where it comes nearest. In that state, with one unpaired electron and 56% of the atoms' spin on one Ta, it has 3 O at 1.55 Å, and one Ta atom has moved 1.6 Å away from it.", "At a charge of +5 the correction for the cell's size is 1.5 eV. It takes the charge as a point, and hasn't been tested here at so high a charge, so what rests on that state is less sure than usual.", "This defect has no settled list of stable charges in r²SCAN or HSE06, so the functionals aren't compared on those, or on whether it has donor or acceptor levels. The one level that can be compared is (+5/+3): r²SCAN, HSE06 and DD-RSH-CAM put it 51%, 53% and 55% of the way up their gaps, and differ by 4% of the gap. Levels that aren't settled in r²SCAN or HSE06 are left out of this comparison, and the functionals may differ more on those. These results aren't independent: each hybrid starts from r²SCAN's structures and spins and tries no other charge, and r²SCAN takes HSE06's band edges.", "The remaining notes are on the crystal's structure and ground state.", "Learned potentials relaxed some other structures of this formula and put them higher, and DFT didn't calculate them, so one may still be lower."]}, "run_times": {"this_property": ["Our DFT code, r²SCAN DFPT permittivity and Born charges with their ground state (10 atoms, 108 k-points, further k-points of its own for the field's response): 15 s on 4 vCPUs (AMD EPYC 7R43).", "Our DFT code, RPA@r²SCAN dielectric matrix at one q-point with its ground state (10 atoms, 4 k-points, 943 empty bands, 150 eV screening cutoff): 4 s on 16 vCPUs (AMD EPYC).", "Our DFT code, DD-RSH-CAM single point (10 atoms, 4×4×4 k-mesh): 23 s on 16 vCPUs (Intel Xeon).", "Our DFT code, DD-RSH-CAM's screened stand-in single point with band energies (10 atoms, 4×4×4 k-mesh, bands at 3 k-points): 14 s on 16 vCPUs (AMD EPYC).", "Our DFT code, r²SCAN single point (10 atoms, 108 k-points): 4 s on 4 vCPUs (Intel Xeon 6975P-C).", "Our DFT code, HSE06 single point with band energies (10 atoms, 4×4×4 k-mesh, bands at 3 k-points): 14 s on 16 vCPUs (Intel Xeon).", "Our DFT code, r²SCAN single point with band energies (10 atoms, 6×6×6 k-mesh, bands at 4 k-points): 6 s on 4 vCPUs (AMD EPYC 9R45).", "Our DFT code, r²SCAN DFPT Γ-point phonons, permittivity and Born charges with their ground state (10 atoms, 108 k-points, further k-points of its own for the field's response): 42 s on 4 vCPUs (Intel Xeon Platinum 8259CL).", "pydefect, finite-size charge corrections, 71 runs: 1 to 5 s each on 4 vCPUs (AMD EPYC), summing to 3.0 min.", "Its runs, timed or not, include those on the perfect crystal, and the semilocal search for the defect's structures."]}}